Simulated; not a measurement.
{"formula": "CsNbV2O8", "space_group": "P2_1/m", "property": "spin–orbit splittings at the band edges", "method": {"name": "r²SCAN with spin–orbit coupling", "program": "dft", "known_error": "In our tests on 11 semiconductors with no atom heavier than tellurium, r²SCAN's split-off energies were typically 5% under the measured ones (in Carrier and Wei, arXiv:cond-mat/0403409), while its gaps are usually too narrow, and its spin splittings have had only one test against measurement (Sakano et al., arXiv:1205.3005)."}, "notes": ["The bands, and so the gap, were made self-consistent with spin–orbit coupling, with no atom moved.", "The crystal has an inversion, which with time reversal keeps every level twofold, so no band's spins are split.", "Coordinates of k are in the reciprocal axes of the conventional cell.", "The remaining notes are on the crystal's structure and ground state.", "In a chromate or an alkali metal's vanadate, the gap in r²SCAN can be too wide, as four were by 15 to 23% in our tests."], "values": {"r²SCAN_gap_without_the_coupling_eV": 2.98, "r²SCAN_gap_with_the_coupling_eV": 2.98, "valence_top_at": "near k = (0.5, 0.33, −0.17)", "conduction_bottom_at": "Γ", "valence_spin_splitting_meV": 0, "valence_spin_splitting_coefficient_α_eV_Å": 0, "conduction_spin_splitting_meV": 0, "conduction_spin_splitting_coefficient_α_eV_Å": 0}, "structure": {"cell": {"a": 9.089, "b": 5.639, "c": 16.676, "beta": 105.87}, "sites": [["Cs", "2e", 0.0836, 0.25, 0.1193], ["Cs", "2e", 0.8979, 0.25, 0.3906], ["Nb", "2e", 0.4229, 0.25, 0.3466], ["Nb", "2e", 0.5599, 0.25, 0.1512], ["V", "2e", 0.1868, 0.25, 0.7932], ["V", "2e", 0.3476, 0.25, 0.5549], ["V", "2e", 0.6682, 0.25, 0.9601], ["V", "2e", 0.8213, 0.25, 0.6602], ["O", "2e", 0.0245, 0.25, 0.7047], ["O", "2e", 0.1312, 0.25, 0.8766], ["O", "2e", 0.1656, 0.25, 0.5462], ["O", "2e", 0.3784, 0.25, 0.4583], ["O", "2e", 0.4582, 0.25, 0.2383], ["O", "2e", 0.6786, 0.25, 0.0643], ["O", "2e", 0.7918, 0.25, 0.561], ["O", "2e", 0.8409, 0.25, 0.9503], ["O", "4f", 0.2554, 0.0056, 0.3096], ["O", "4f", 0.2908, 0.5055, 0.789], ["O", "4f", 0.4261, 0.0041, 0.0886], ["O", "4f", 0.4268, 0.5017, 0.6128]], "relaxed_in": "r²SCAN", "starting_structure": "a calculated one from the Materials Project"}, "ground_state": {"method": "r²SCAN", "program": "dft", "energy_above_hull_meV_per_atom": 0, "magnetic_order": "none"}, "notes_on_the_results": {"notes": ["Without the coupling, neither edge is a threefold level that lies clear of the other bands, so no split-off energy is given."]}, "run_times": {"this_property": ["r²SCAN+SOC single point with band energies (48 atoms, 12 k-points, with a search for the band edges over many further k-points): 55 s on 16 vCPUs (AMD EPYC)."]}}